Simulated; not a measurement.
{"formula": "Ba2In7Ga", "space_group": "P-4m2", "property": "optical response and colour of a metal", "method": {"name": "r²SCAN", "program": "dft", "known_error": "In our tests on 21 metals, its reflectance near 633 nm missed the measured one by 4 percentage points in the median, but by 19 to 28 in copper, TiN and AuAl₂, and in an earlier test by 38 in VN."}, "notes": ["The spectrum is that of independent particles, without local fields or spin–orbit coupling. The free electrons' damping isn't calculated, but taken as 0.1 eV. The transitions between bands are smeared by 0.1 eV, and their lifetimes, which would smooth peaks and dips, are left out.", "A reflectance is a flat surface's at normal incidence, and the colour is that of its mirror reflection in daylight. They and ε are means over polarisations. The film is free-standing and has that mean ε, and the sunlight is AM1.5G. The sphere is far smaller than the wavelength, and a value for a range is a mean over photon energy. The dip is the lowest clear local minimum from 390 to 750 nm, and its place is only rough.", "The lowest plasmon is taken as the first energy at which ε₁ rises through zero with an ε₂ under 2, or under 5 if that zero is sharp. The strongest peak of energy loss can lie far higher. Over 8 eV ε₁ often grazes zero, so the plasmon can be many eV wide, and another zero could have counted. Its energy hasn't been tested against measurement."], "values": {"unscreened_plasma_energy_of_free_electrons_eV": 3.9, "least_unscreened_plasma_energy_over_polarisations_eV": 2.64, "polarisation_of_plasmon_and_onset": "across c", "lowest_plasmon_eV": 10.63, "interband_onset_eV": null, "reflectance_percent": {"450 nm": 65, "550 nm": 59, "633 nm": 58, "650 nm": 58}, "permittivity_at_633_nm": {"ε1": -0.82, "ε2": 25}, "dip_in_reflectance": {"wavelength_nm": 670, "reflectance_percent": 58}, "interband_ε2": {"0.5 eV": 52, "0.75 eV": 29, "1 eV": 24, "1.25 eV": 27, "1.5 eV": 27, "2 eV": 25, "3 eV": 13, "5 eV": 4.3}, "plasmonic_quality_−ε1/ε2_at_633_nm": 0.03, "colour_CIELAB": {"L*": 82, "a*": 1, "b*": -4, "C*": 4}, "sunlight_absorbed_by_an_opaque_piece_percent": 37, "daylight_through_a_10_nm_film_percent": 17, "width_of_hyperbolic_range_eV": 0.03, "absorption_of_a_small_sphere_in_water_um2_per_um3": {"400 to 700 nm": 12, "700 to 1350 nm": 4.9}, "mean_interband_ε2_from_800_to_2500_nm": 30}, "structure": {"cell": {"a": 4.977, "c": 11.895}, "sites": [["Ba", "2g", 0, 0.5, 0.2581], ["In", "1a", 0, 0, 0], ["In", "1b", 0.5, 0.5, 0], ["In", "1c", 0.5, 0.5, 0.5], ["In", "2g", 0, 0.5, 0.6243], ["In", "2g", 0, 0.5, 0.8629], ["Ga", "1d", 0, 0, 0.5]], "relaxed_in": "r²SCAN", "starting_structure": "a calculated one from the Alexandria database"}, "ground_state": {"method": "r²SCAN", "program": "dft", "energy_above_hull_meV_per_atom": 16, "magnetic_order": "none"}, "notes_on_the_results": {"notes": ["The free electrons' plasma energy is 3.90 eV (4.4 across c and 2.6 along c). The plasmon is given for light polarised across c, where the crystal conducts best. With the transitions between bands, the lowest plasmon lies at 10.63 eV, where that polarisation's ε₁ rises through zero and ε₂, with the free electrons' part, is 0.26.", "For light polarised across c, the ε₂ of the transitions between bands is already over 1 at 0.3 eV, the lowest energy that is looked at, so no onset is given. A clear window, in which it stays under 1 just above the plasmon, is looked for only where the plasmon lies under 5 eV.", "At 633 nm, by axis, ε is −1.9 + 24i across c and 1.4 + 28i along c.", "The absorption of a small sphere of it in water has no strong, clear peak between 0.5 and 5 eV, but rises to 113 μm² per μm³ by 5 eV. The sphere's plasmon needs ε₁ near −3.5 and a small ε₂.", "From 0.64 eV to 2.10 eV, ε₁ is negative for one polarisation and positive for another. But to count as hyperbolic it has to be larger in size than ε₂ in both, and no such range is 0.05 eV wide. Within that stretch it comes nearest at 0.81 eV, where ε is −37 + 36i across c and 16 + 15i along c."]}, "run_times": {"this_property": ["r²SCAN single point with independent-particle optics (10 atoms, 196 k-points, 98-point k-mesh for the optics, 153 bands, k·p interpolation between the k-points): 2.1 min on 4 vCPUs (AMD EPYC)."]}}